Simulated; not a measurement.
{"formula": "Y5Pt2Sb", "space_group": "I4/mcm", "property": "surface energy and work function", "of": {"face": "(1 0 1)", "terminations": ["Y, with Y at 0.12 Å and Pt at 0.94 Å beneath it as cut", "Y, with Pt at 0.81 Å beneath it as cut"]}, "method": {"name": "r²SCAN on a slab", "program": "dft", "known_error": "In our r²SCAN tests, work functions were 0.2 eV too low on average and up to 0.7 (37 faces of 16 crystals), and five elements' mean surface energies within 21% of measurement; compounds' are untested."}, "notes": ["The surface stress is rough: in our test on one face of a metal, it went from 0.8 to 1.9 N/m with the mesh and the thickness.", "The cut parts a slightly buckled plane of atoms, and a face that ends in the whole plane can have very different values.", "The cut breaks 13.1 Y–Y (3.45 to 3.65 Å), 9.9 Y–Pt (2.97 to 3.01 Å), 8.2 Y–Sb (3.30 to 3.39 Å) and 1.6 Pt–Pt (3.05 Å) bonds per nm², for the two new faces together.", "The slab's two sides differ, so its energy and stress are their means, and any pair of numbers is in the order of the terminations.", "The slab is bare and stoichiometric. A learned potential (PET-OMat) chose its cut and starting positions, from which r²SCAN relaxed it, with its middle held. A reconstruction may have been missed, and no other thickness was tried.", "The values leave out spin–orbit coupling."], "structure": {"cell": {"a": 7.785, "c": 13.557}, "sites": [["Y", "4c", 0, 0, 0], ["Y", "16l", 0.1566, 0.6566, 0.1386], ["Pt", "8h", 0.3615, 0.8615, 0], ["Sb", "4a", 0, 0, 0.25]], "relaxed_in": "r²SCAN", "starting_structure": "a calculated one from the Materials Project", "slab": {"atoms": 32, "thickness_A": 13.5, "surface_cell": {"a": 7.78, "b": 8.73, "gamma": 116.5}}}, "values": {"mean_surface_energy_J_per_m2": 1.16, "work_function_eV": [2.79, 2.88], "mean_tensile_surface_stress_averaged_over_directions_N_per_m": 0.5, "outer_atoms_move_out_from_slab_middle_A": [{"Y": -0.16}, {"Y": -0.3}]}, "ground_state": {"method": "r²SCAN", "program": "dft", "energy_above_hull_meV_per_atom": 11, "magnetic_order": "none"}, "notes_on_the_results": {"notes": ["Another cut of this face gives 1.14 J/m²."]}, "run_times": {"this_property": ["The learned potential PET-OMat, first guess at the structure, which DFT may not use (16 atoms): 9 s on 4 vCPUs (Intel Xeon).", "The learned potential PET-OMat, screening and relaxations of candidate slabs, 3 runs (at most 112 atoms): from 54 s (1 face) to 3.4 min (13 faces) on 16 vCPUs, summing to 5.2 min.", "r²SCAN relaxation in a fixed cell, 7 runs (cell with vacuum): from 31 s (32 atoms, 25 k-points, 5 steps) to 2.2 min (64 atoms, 15 k-points, 5 steps) on 16 vCPUs, summing to 8.6 min.", "r²SCAN single point, 12 runs: from 28 s (32 atoms, 49 k-points, cell with vacuum) to 3.3 min (64 atoms, 28 k-points, cell with vacuum) on 16 vCPUs, summing to 15 min.", "Together these used 7.7 vCPU-hours.", "These runs were for 7 cuts of its faces together."]}}